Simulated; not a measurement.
{"material": "amorphous ZrO₂", "defect": "Rh in place of Zr", "method": "These results are calculated by density functional theory, in the hybrid HSE06 unless a key names another functional. The film is modelled by 6 periodic cells, with no surface, which were chosen from 12 for a low energy and a wide gap. First the learned potential PET-MAD-S 1.6 quenched them from the melt at about 70 K/ps, with springs to keep hot anions from pairing. r²SCAN then aged each by keeping whichever of over 100 local disturbances lowered it, and r²SCAN+rVV10 relaxed it to zero stress. Plain r²SCAN then relaxed its atoms once more. Each site is a random Zr atom of a cell. The film only relaxes about the defect, and isn't melted or annealed with it, so an impurity that was there during growth may be bonded otherwise. Our plane-wave PAW DFT code relaxed each charge at fixed volume and spin, first in r²SCAN (500 eV) from distorted starts and from the neighbouring charges' structures, and then in HSE06 (450 eV) from the best of those, at Γ. Spin–orbit coupling and zero-point motion are left out. Charged cells have Kumagai and Oba's correction, and vertical levels that of Gake et al., both in our own code, with the film's dielectric constants from perturbation theory in r²SCAN, at Γ in one to three of its cells.", "known_error": "In our tests, mostly on vacancies, H and main-group guests in oxides and nitrides, a site's thermodynamic level in HSE06 moved by 0.05 eV in VASP at the same structures (root mean square), by 0.2 in a cell four times as large, and by 0.2 with 60% more starts, which moved a mean of six sites by 0.1. Most hardly moved, and a few by 1 eV or more. Those starts moved HSE06's vertical levels by 0.4 eV, and formation energies in both HSE06 and r²SCAN by 0.2, apart from two sites in Si₃N₄. Where we compared them, HSE06's gaps of such cells lay from about 1.5 eV under measured ones (SiO₂ and AlN) to about 1 over (Nb₂O₅), so whether a level near an edge is in a real film's gap isn't settled.", "check_against_measurements": "In HSE06, eleven vertical levels in amorphous oxides were 0.9 eV from measured absorption, photoemission and detrapping energies (root mean square), which misses our bar of 0.6, though an absorption also has the attraction that these leave out. The error in a change was 1.2 eV, against 2.1 for predicting none. HSE06's thermodynamic levels in two silicate glasses failed against redox potentials in melts: under 80% of pairs were in order, and changes were worse than predicting none. A melt compensates each charge and these cells don't, and the errors follow the defect's charge, by about 1 eV for each unit.", "definitions": "A level is the Fermi level at which two relaxed charges are equal in energy, whatever barrier lies between them. A vertical level keeps the atoms of its first charge, and has no attraction between electron and hole. Each method's edges are its own highest filled and lowest empty levels of the same cell with nothing added. They can be tail states, and they and the film's own traps can lie on the miscoordinated atoms that a fast quench leaves. U is the level at which a charge gains an electron less that at which it loses one. It is given only at sites where every carrier is on or beside the defect, and the spin on the Rh changes in both steps with no bond between anions made or broken, so its mean needn't be the difference of the mean levels. A carrier counts as spread if under about half of it lies in a sphere of 15 atoms' volume. So small a cell can't hold a shallow, hydrogen-like state. A state with no unpaired electron is spin-restricted. Each method has its own state of each charge, which is the lowest that it found, except that one with a spread carrier has to be 0.7 eV lower to count, and one with a carrier trapped elsewhere 0.5 eV. Charges that weren't tried can be lower, as the film itself can trap further carriers. A bond is any contact within 0.45 Å of the covalent radii's sum that no third atom bridges at over 80°. Formation energies have the Fermi level at the method's own valence edge, and exchange atoms with fcc Rh and ω-Zr. They leave out what the glass itself gained, where undoing the defect shows a gain. If the Rh held all the change, its formal valence would be the charge plus 4. An atom's spin or share is that in its Voronoi cell.", "charges_tried": ["+1", "0", "−1", "−2", "−3"], "site": "4 of 6", "place_angstrom": [3.0, 2.78, 4.47], "bonds_of_the_Zr_that_was_there_in_r2scan": "O at 2.03, O at 2.03, O at 2.08, O at 2.11, O at 2.23, O at 2.23 Å", "the_host_cells_atoms_by_number_of_bonds_in_r2scan": {"O": {"2": 1, "3": 39, "4": 31, "5": 1}, "Zr": {"5": 1, "6": 10, "7": 18, "8": 6, "9": 1}}, "structure_before_relaxing_made_from_the_r2scan_host": {"lattice_angstrom": [[11.041, -0.107, 0.122], [-0.105, 10.782, 0.028], [0.122, 0.026, 10.953]], "positions_angstrom": {"O1": [5.51, 8.08, 8.32], "O2": [8.86, 9.59, 6.84], "O3": [7.61, 2.28, 3.08], "O4": [1.16, 2.98, 8.62], "O5": [11.15, 0.5, 3.02], "O6": [10.38, 8.75, 3.16], "O7": [1.52, 3.02, 2.98], "O8": [6.47, 6.99, 5.69], "O9": [3.62, 4.67, 4.07], "O10": [1.68, 5.75, 6.64], "O11": [10.13, 2.62, 3.97], "O12": [0.01, 10.02, 5.31], "O13": [8.97, 2.96, 6.81], "O14": [3.44, 6.19, 1.74], "O15": [5.95, 10.81, 1.0], "O16": [10.96, 1.45, 0.61], "O17": [1.36, 7.7, 2.43], "O18": [6.65, 10.37, 7.87], "O19": [3.98, 9.47, 10.57], "O20": [6.3, 4.5, 7.44], "O21": [0.98, 7.93, 10.6], "O22": [0.72, 5.46, 1.34], "O23": [4.55, 5.43, 10.55], "O24": [4.47, 9.23, 6.11], "O25": [5.47, 8.26, 1.84], "O26": [9.02, 11.32, 9.09], "O27": [6.74, 1.75, 6.03], "O28": [7.2, 5.17, 1.77], "O29": [3.93, 6.95, 5.13], "O30": [5.68, 6.32, 3.46], "O31": [2.52, 0.99, 10.52], "O32": [7.64, -1.32, 10.39], "O33": [5.76, 2.84, 0.75], "O34": [9.82, 8.29, 8.94], "O35": [1.56, 7.88, 5.03], "O36": [2.75, 9.08, 8.3], "O37": [1.91, 10.08, 1.52], "O38": [4.08, 3.5, 6.29], "O39": [7.22, 4.72, 9.86], "O40": [0.88, 5.55, 4.19], "O41": [8.94, 8.22, 0.98], "O42": [7.56, 8.13, 3.37], "O43": [6.88, 9.59, 5.28], "O44": [6.84, 4.45, 4.73], "O45": [9.06, 0.79, 5.12], "O46": [0.67, 7.89, 7.31], "O47": [8.34, 10.53, 2.71], "O48": [5.5, -0.41, 3.36], "O49": [9.83, 6.15, 10.54], "O50": [5.21, 0.97, 9.47], "O51": [3.99, 3.34, 8.91], "O52": [4.86, 1.91, 4.15], "O53": [9.47, 3.35, 9.7], "O54": [9.57, 6.08, 2.7], "O55": [1.84, 5.56, 9.3], "O56": [7.26, 2.23, 8.6], "O57": [9.19, 7.46, 5.36], "O58": [6.47, 7.07, 10.67], "O59": [8.13, 1.59, 0.54], "O60": [2.18, 0.72, 4.27], "O61": [10.13, 5.5, 7.65], "O62": [3.83, 1.21, 1.72], "O63": [4.37, 0.84, 7.04], "O64": [9.39, 4.86, 4.84], "O65": [3.43, 8.74, 3.34], "O66": [2.5, 3.34, 0.59], "O67": [1.54, 2.87, 5.88], "O68": [10.7, 0.94, 7.19], "O69": [9.55, 3.51, 1.63], "O70": [7.68, 6.7, 8.24], "O71": [0.52, 10.59, 9.18], "O72": [4.08, 5.98, 7.49], "Zr73": [10.72, 9.62, 7.65], "Zr74": [2.8, 7.58, 6.77], "Zr75": [7.3, 9.25, 1.59], "Zr76": [8.45, 4.33, 8.25], "Zr77": [0.15, 6.69, 9.0], "Zr78": [5.44, 2.51, 7.7], "Zr79": [7.26, 0.61, 10.04], "Zr80": [8.38, 7.53, 10.12], "Zr81": [1.66, 1.44, 1.62], "Zr82": [7.89, 3.7, 0.48], "Zr83": [10.78, 4.38, 3.03], "Zr84": [10.85, 1.71, 9.5], "Zr85": [5.32, 11.05, 5.41], "Zr86": [4.04, 9.83, 1.67], "Zr87": [5.87, 1.57, 2.38], "Zr88": [5.1, 5.24, 5.52], "Zr89": [5.41, 8.26, 4.19], "Zr90": [10.85, 6.29, 5.84], "Zr91": [1.23, 9.45, 3.61], "Zr92": [1.96, 9.71, 10.28], "Zr93": [7.88, 6.15, 3.91], "Zr94": [2.4, 4.1, 7.58], "Zr95": [9.0, 9.47, 4.52], "Zr96": [2.4, 5.25, 0.23], "Zr97": [5.48, 6.19, 1.32], "Zr98": [2.59, 6.54, 3.58], "Zr99": [8.26, 3.01, 4.91], "Zr100": [0.26, 1.38, 5.06], "Zr101": [9.49, 1.45, 2.2], "Zr102": [7.15, 8.35, 7.05], "Zr103": [4.1, 2.28, 10.67], "Zr104": [10.69, 7.28, 1.55], "Zr105": [8.44, 0.9, 7.16], "Zr106": [4.62, 9.93, 8.41], "Zr107": [5.67, 6.0, 8.92], "Rh108": [3.0, 2.78, 4.47]}}, "gap_in_hse06_ev": 4.98, "gap_in_r2scan_ev": 3.82, "levels": [{"charges": "+1/0", "above_valence_edge_in_hse06_ev": 1.05, "below_conduction_edge_in_hse06_ev": 3.93, "above_valence_edge_in_r2scan_ev": 0.55}, {"charges": "0/−1", "above_valence_edge_in_hse06_ev": 1.97, "below_conduction_edge_in_hse06_ev": 3.01, "above_valence_edge_in_r2scan_ev": 1.41}, {"charges": "−1/−2", "above_valence_edge_in_hse06_ev": 3.4, "below_conduction_edge_in_hse06_ev": 1.58, "above_valence_edge_in_r2scan_ev": 2.72}, {"charges": "−2/−3", "above_valence_edge_in_hse06_ev": 3.86, "below_conduction_edge_in_hse06_ev": 1.12, "above_valence_edge_in_r2scan_ev": 3.07}], "vertical_levels": [{"from_charge": "+1", "to_charge": "0", "above_valence_edge_in_hse06_ev": 1.86, "below_conduction_edge_in_hse06_ev": 3.11}, {"from_charge": "0", "to_charge": "+1", "above_valence_edge_in_hse06_ev": 0.22, "below_conduction_edge_in_hse06_ev": 4.76}, {"from_charge": "0", "to_charge": "−1", "above_valence_edge_in_hse06_ev": 2.96, "below_conduction_edge_in_hse06_ev": 2.02}, {"from_charge": "−1", "to_charge": "0", "above_valence_edge_in_hse06_ev": 1.02, "below_conduction_edge_in_hse06_ev": 3.95}, {"from_charge": "−1", "to_charge": "−2", "above_valence_edge_in_hse06_ev": 4.91, "below_conduction_edge_in_hse06_ev": 0.06}, {"from_charge": "−2", "to_charge": "−1", "above_valence_edge_in_hse06_ev": 1.83, "below_conduction_edge_in_hse06_ev": 3.15}, {"from_charge": "−2", "to_charge": "−3", "above_valence_edge_in_hse06_ev": 5.22, "below_conduction_edge_in_hse06_ev": -0.24, "notes_on_hse06": ["Here it lies within the conduction band."]}, {"from_charge": "−3", "to_charge": "−2", "above_valence_edge_in_hse06_ev": 2.47, "below_conduction_edge_in_hse06_ev": 2.51}], "u_by_charge_in_hse06_ev": {"0": 0.92, "−1": 1.43, "−2": 0.46}, "states_in_hse06": [{"charge": "+1", "unpaired_electrons": 2, "carriers": "on or beside the defect", "lowest_of_the_charges_tried_at_fermi_levels": "below 1.05 eV", "formation_energy_in_r2scan_ev": 8.44, "correction_included_in_hse06_ev": 0.06, "bonds_of_the_added_Rh": "O at 1.86, O at 1.88, O at 1.89, O at 1.99, O at 2.05, O at 2.13 Å", "atoms_with_most_spin": [{"atom": "Rh108", "spin": 0.97}, {"atom": "O7", "spin": 0.44, "from_the_added_atom_angstrom": 1.9, "bonds": "Rh at 1.89, Zr at 2.17, Zr at 2.86 Å"}, {"atom": "O67", "spin": 0.26, "from_the_added_atom_angstrom": 1.9, "bonds": "Rh at 1.88, Zr at 2.23, Zr at 2.33 Å"}, {"atom": "O9", "spin": 0.16, "from_the_added_atom_angstrom": 1.9, "bonds": "Rh at 1.86, Zr at 2.17, Zr at 2.19 Å"}], "other_minima": [{"uncorrected_energy_over_this_in_hse06_ev": 0.18, "unpaired_electrons": 0}], "unpaired_electrons_tried_in_either_method": [0, 2, 4], "starts": {"HSE06": 6, "r²SCAN": 25}, "largest_force_ev_per_angstrom": 0.024, "relaxed_positions_of_atoms_that_moved_over_0.15_angstrom": {"O1": [5.76, 8.02, 8.23], "O2": [8.89, 9.8, 6.71], "O5": [11.34, 0.55, 3.09], "O7": [1.8, 2.86, 3.09], "O9": [3.48, 4.66, 4.26], "O10": [1.61, 5.81, 6.81], "O14": [3.43, 6.08, 1.89], "O18": [6.81, 10.34, 7.99], "O19": [3.96, 9.35, 10.71], "O25": [5.39, 8.31, 2.03], "O34": [9.4, 8.32, 8.6], "O36": [2.9, 8.99, 8.33], "O39": [7.11, 4.6, 9.91], "O43": [6.99, 9.3, 5.4], "O44": [6.71, 4.35, 4.66], "O46": [0.66, 7.98, 7.43], "O48": [5.58, -0.28, 3.54], "O52": [4.55, 2.07, 4.03], "O55": [1.8, 5.47, 9.42], "O57": [9.24, 7.56, 5.61], "O60": [2.27, 0.92, 4.89], "O64": [9.22, 4.9, 4.72], "O65": [3.27, 9.43, 3.65], "O67": [1.41, 3.18, 5.8], "O70": [7.7, 6.43, 8.34], "Zr78": [5.48, 2.42, 7.56], "Zr83": [10.59, 4.49, 2.99], "Zr85": [4.04, 10.98, 5.03], "Zr89": [5.55, 8.27, 4.36], "Zr93": [7.73, 6.03, 3.75], "Zr98": [2.42, 6.45, 3.66], "Zr102": [7.55, 8.21, 7.08], "Zr106": [4.81, 9.86, 8.17], "Rh108": [2.87, 2.95, 4.64]}}, {"charge": "0", "unpaired_electrons": 1, "carriers": "on or beside the defect", "lowest_of_the_charges_tried_at_fermi_levels": "above 1.05 eV and below 1.97 eV", "formation_energy_in_r2scan_ev": 9.0, "bonds_of_the_added_Rh": "O at 1.87, O at 1.90, O at 2.02, O at 2.03, O at 2.07, O at 2.16 Å", "atoms_with_most_spin": [{"atom": "Rh108", "spin": 0.64}, {"atom": "O67", "spin": 0.18, "from_the_added_atom_angstrom": 1.9, "bonds": "Rh at 1.90, Zr at 2.21, Zr at 2.27 Å"}], "unpaired_electrons_tried_in_either_method": [1, 3, 5], "starts": {"HSE06": 1, "r²SCAN": 14}, "largest_force_ev_per_angstrom": 0.025, "relaxed_positions_of_atoms_that_moved_over_0.15_angstrom": {"O1": [5.76, 8.02, 8.21], "O2": [8.9, 9.79, 6.72], "O9": [3.48, 4.69, 4.24], "O10": [1.62, 5.82, 6.79], "O14": [3.45, 6.1, 1.87], "O18": [6.82, 10.35, 7.99], "O19": [3.92, 9.27, 10.79], "O25": [5.39, 8.3, 2.05], "O34": [9.46, 8.31, 8.62], "O36": [2.93, 9.0, 8.35], "O43": [7.0, 9.3, 5.4], "O44": [6.73, 4.37, 4.65], "O46": [0.69, 8.0, 7.43], "O48": [5.58, -0.29, 3.52], "O50": [5.2, 0.82, 9.38], "O52": [4.58, 2.07, 4.01], "O57": [9.24, 7.56, 5.62], "O60": [2.26, 0.89, 4.79], "O64": [9.26, 4.9, 4.76], "O65": [3.28, 9.4, 3.66], "O67": [1.42, 3.15, 5.84], "O70": [7.72, 6.44, 8.33], "Zr78": [5.48, 2.43, 7.55], "Zr85": [4.04, 11.0, 4.99], "Zr89": [5.56, 8.27, 4.36], "Zr93": [7.77, 6.01, 3.74], "Zr98": [2.45, 6.46, 3.65], "Zr102": [7.56, 8.2, 7.07], "Zr103": [4.16, 2.17, 10.57], "Zr106": [4.81, 9.87, 8.1], "Rh108": [2.86, 2.96, 4.63]}}, {"charge": "−1", "unpaired_electrons": 0, "carriers": "on or beside the defect", "lowest_of_the_charges_tried_at_fermi_levels": "above 1.97 eV and below 3.40 eV", "formation_energy_in_r2scan_ev": 10.4, "correction_included_in_hse06_ev": 0.09, "bonds_of_the_added_Rh": "O at 1.95, O at 2.01, O at 2.07, O at 2.08, O at 2.09, O at 2.13 Å", "unpaired_electrons_tried_in_either_method": [0, 2, 4], "starts": {"HSE06": 1, "r²SCAN": 15}, "largest_force_ev_per_angstrom": 0.014, "relaxed_positions_of_atoms_that_moved_over_0.15_angstrom": {"O1": [5.77, 8.03, 8.19], "O2": [8.91, 9.79, 6.73], "O9": [3.47, 4.74, 4.31], "O10": [1.6, 5.85, 6.81], "O14": [3.46, 6.09, 1.86], "O18": [6.84, 10.35, 7.99], "O19": [3.89, 9.22, 10.82], "O25": [5.41, 8.31, 2.05], "O33": [5.81, 2.7, 0.66], "O34": [9.46, 8.3, 8.61], "O36": [2.96, 9.02, 8.35], "O43": [7.02, 9.32, 5.4], "O46": [0.72, 8.03, 7.45], "O48": [5.61, -0.29, 3.5], "O50": [5.2, 0.81, 9.37], "O52": [4.65, 2.1, 3.93], "O57": [9.26, 7.57, 5.62], "O60": [2.25, 0.88, 4.81], "O63": [4.41, 0.8, 6.89], "O65": [3.29, 9.45, 3.65], "O67": [1.32, 3.19, 5.88], "O70": [7.72, 6.44, 8.33], "Zr78": [5.47, 2.45, 7.55], "Zr85": [4.06, 11.08, 4.96], "Zr89": [5.59, 8.29, 4.36], "Zr93": [7.79, 6.02, 3.74], "Zr98": [2.5, 6.46, 3.67], "Zr100": [0.23, 1.53, 5.1], "Zr102": [7.58, 8.2, 7.06], "Zr103": [4.16, 2.17, 10.55], "Zr106": [4.83, 9.89, 8.05], "Rh108": [2.87, 2.91, 4.63]}}, {"charge": "−2", "unpaired_electrons": 1, "carriers": "on or beside the defect", "lowest_of_the_charges_tried_at_fermi_levels": "above 3.40 eV and below 3.86 eV", "formation_energy_in_r2scan_ev": 13.12, "correction_included_in_hse06_ev": 0.31, "bonds_of_the_added_Rh": "O at 2.02, O at 2.07, O at 2.07, O at 2.12, O at 2.35, O at 2.47 Å", "atoms_with_most_spin": [{"atom": "Rh108", "spin": 0.8}], "other_minima": [{"uncorrected_energy_over_this_in_hse06_ev": 0.06, "unpaired_electrons": 1}, {"uncorrected_energy_over_this_in_hse06_ev": 0.17, "unpaired_electrons": 1}, {"uncorrected_energy_over_this_in_hse06_ev": 0.37, "unpaired_electrons": 3}], "unpaired_electrons_tried_in_either_method": [1, 3], "starts": {"HSE06": 5, "r²SCAN": 21}, "largest_force_ev_per_angstrom": 0.017, "relaxed_positions_of_atoms_that_moved_over_0.15_angstrom": {"O1": [5.79, 8.04, 8.19], "O2": [8.91, 9.79, 6.74], "O7": [1.28, 3.08, 2.68], "O8": [6.58, 6.88, 5.68], "O9": [3.48, 4.7, 4.3], "O14": [3.45, 6.06, 1.86], "O18": [6.83, 10.36, 7.98], "O19": [3.87, 9.17, 10.83], "O23": [4.53, 5.59, 10.54], "O25": [5.41, 8.3, 2.03], "O33": [5.81, 2.69, 0.66], "O34": [9.49, 8.29, 8.62], "O36": [2.96, 9.02, 8.34], "O43": [7.02, 9.32, 5.39], "O46": [0.74, 8.0, 7.45], "O48": [5.63, -0.32, 3.48], "O50": [5.18, 0.78, 9.37], "O52": [4.72, 2.07, 3.93], "O57": [9.28, 7.59, 5.62], "O60": [2.22, 0.77, 4.71], "O63": [4.41, 0.81, 6.87], "O65": [3.33, 9.4, 3.64], "O66": [2.62, 3.27, 0.5], "O67": [1.33, 3.1, 5.89], "O70": [7.74, 6.46, 8.33], "Zr78": [5.47, 2.48, 7.55], "Zr85": [4.07, 11.08, 4.93], "Zr89": [5.58, 8.29, 4.34], "Zr93": [7.79, 6.02, 3.73], "Zr98": [2.51, 6.41, 3.68], "Zr100": [0.23, 1.52, 5.11], "Zr102": [7.58, 8.19, 7.05], "Zr103": [4.17, 2.15, 10.56], "Zr106": [4.82, 9.9, 8.02]}}, {"charge": "−3", "unpaired_electrons": 2, "carriers": "on or beside the defect", "lowest_of_the_charges_tried_at_fermi_levels": "above 3.86 eV", "formation_energy_in_r2scan_ev": 16.19, "correction_included_in_hse06_ev": 0.6, "bonds_of_the_added_Rh": "O at 2.17, O at 2.20, O at 2.22, O at 2.30, O at 2.46, O at 2.52 Å", "atoms_with_most_spin": [{"atom": "Rh108", "spin": 1.64}], "other_minima": [{"uncorrected_energy_over_this_in_hse06_ev": 0.02, "unpaired_electrons": 0}], "unpaired_electrons_tried_in_either_method": [0, 2, 4], "starts": {"HSE06": 3, "r²SCAN": 19}, "largest_force_ev_per_angstrom": 0.025, "relaxed_positions_of_atoms_that_moved_over_0.15_angstrom": {"O1": [5.63, 8.05, 8.15], "O7": [1.25, 3.07, 2.66], "O9": [3.59, 4.86, 4.13], "O18": [6.77, 10.32, 7.94], "O19": [3.85, 9.12, 10.83], "O21": [0.85, 8.01, 10.58], "O24": [4.3, 9.36, 6.03], "O28": [6.96, 4.96, 1.61], "O33": [5.84, 2.58, 0.54], "O34": [9.67, 8.27, 8.78], "O36": [2.9, 9.01, 8.36], "O43": [6.96, 9.4, 5.36], "O48": [5.42, -0.33, 3.49], "O50": [5.14, 0.66, 9.46], "O51": [4.0, 3.2, 8.84], "O52": [4.87, 2.14, 3.93], "O60": [2.25, 0.39, 4.56], "O66": [2.63, 3.26, 0.5], "O67": [1.32, 2.92, 5.97], "Zr78": [5.5, 2.58, 7.5], "Zr85": [4.08, 11.31, 5.01], "Zr93": [7.93, 6.22, 4.1], "Zr94": [2.36, 3.98, 7.47], "Zr102": [7.38, 8.27, 7.04], "Zr103": [4.15, 2.12, 10.53], "Zr106": [4.73, 9.94, 8.02], "Rh108": [2.8, 2.84, 4.34]}}]}